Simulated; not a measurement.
{"property": "capture of carriers at a defect's level", "host": "bixbyite In₂O₃", "formula": "In2O3", "space_group": "Ia-3", "defect": "Na on a site of In", "symbol": "Na_In", "level": "(+1/0)", "lies_on": "site 2 of In's 2 kinds (6 O at a mean 2.19 Å in the crystal)", "series": ["Capture at the levels of Na_In in bixbyite In₂O₃", "Capture at the (+1/0) level of Na_In in bixbyite In₂O₃, alone and with a neighbouring defect", "Capture at the (+1/0) level of defects on a site of In in bixbyite In₂O₃", "Capture at the (+1/0) level of Na on a cation's site, in several hosts"], "method": "Every value is calculated by DFT, and not measured, in our plane-wave PAW DFT code. Each is under its method's name: the screened hybrid HSE06; DD-r²SCAN, which is r²SCAN with a share of 1/ε∞ = 0.232 of unscreened exact exchange; the middle-range hybrid HISS; or plain r²SCAN, whose gap is too narrow. The cell has 160 sites, on r²SCAN's lattice, with one mean-value k-point and smooth cutoffs centred on 510 eV (HSE06 and HISS) and 540 eV (DD-r²SCAN and r²SCAN). Each charge's start came from a search of many sites, shapes and spins in r²SCAN and HSE06. HSE06 relaxed those starts. To find two states that a downhill path joins, one charge's structure is then given the other charge and relaxed. Each method relaxed both states at those spins, and followed each along the line through the minima, with closed shells kept unpolarised. Lower electronic states were searched for at both minima's structures, and not at the other points. The points take a looser SCF tolerance than the default, which moved a test's energy by under 0.2 meV. Where the carrier leaves its orbital on the defect, the difference of the two curves is extended as a straight line. Levels have Kumagai and Oba's correction (Phys. Rev. B 89, 195205), and count from that method's own band edges. The ions beyond the cell are added, as a second vibration that a point charge displaces, to the relaxation energies, Huang–Rhys factors, light, barriers and cross-sections. Cross-sections follow Alkauskas, Yan and Van de Walle (Phys. Rev. B 90, 075202), on each method's anharmonic curves. All take HSE06's electron–phonon coupling with the bands within 26 meV of the edge, uncorrected for the cell's charge, and a point charge's Sommerfeld factor at HSE06's harmonic mean mass. That analysis is by our own code. There is no spin–orbit coupling, dispersion term, vibrational entropy or narrowing of the gap by vibrations.", "lab_check": {"result": "This kind missed most of the marks that were set before it was compared with measurements. Only its levels passed. The figures are HSE06's, mostly for Si, Ge and GaN, and no gate oxide or silicon nitride was checked.", "levels": "Passed in HSE06 and DD-r²SCAN, and missed in the other two. 55 of 57 were found, and missed by 0.13 eV on average (10% of the gap), and by up to 0.67. DD-r²SCAN's missed by 0.13, HISS's by 0.18 and r²SCAN's by 0.28. Differences within a host missed by 0.14 eV, which is 90% of their mean size, though those over 0.2 eV had the right sign in 93% of pairs. The only three in oxides (Ga₂O₃ and ZnO) were all about 0.4 eV too shallow (34 to 71% of their depth). HSE06's gaps of GaN and AlN are 8% too narrow, and the other hybrids' 5 to 16% too wide. Oxides' gaps may be further off.", "relaxation_energies": "Missed. 20 were too large by 0.17 eV on average (53% of the measured mean), as an offset and not a factor, and the other hybrids' were larger still. In GaN about 0.07 eV of that comes from how the measured ones are defined. Changes within a host were good to 28%, and those over 0.1 eV had the right sign in 96% of pairs. Ten phonon energies were 37% too low, largely as they leave out the ions beyond the cell.", "light": "Missed. All 16 energies were too low, by 0.45 eV on average (17%; DD-r²SCAN's missed by 12% and HISS's by 11%) and by up to 1.3 in ZnO, though changes over 0.2 eV within a host all had the right sign. Ten widths in GaN were within 11% on average, but their order was unreliable.", "cross_sections": "Missed badly. 30 of 44 got a value. The 16 that release under three times their relaxation energy were off by a median factor of 10, and by up to 10⁵. The other 14 were off by a median factor of about 6,000, and by up to 10¹⁰ or more, nearly all too low, as were all 7 at attractive centres.", "barriers": "Missed. The cross-sections' own had a value for only 11, which missed by 0.02 eV on average, or as much as their size. Of the 16 classical barriers on the curves, 8 were under 0.1 eV, and the rest were 0.12 to 2.3 eV. So a high barrier or a small cross-section here doesn't show that the real capture is slow."}, "known_error": "A random sample, of 69 levels of 25 defects, was repeated in HSE06 in a cell about twice as large, at one k-point. In gaps over 2 eV the levels moved by 0.3% of the gap on average, the relaxation energies by 1.5% of their mean and the barriers by 5% of theirs. In narrower gaps those were 1.3%, 7% and 27%, the last mostly in a few cases. Cross-sections typically moved under twofold, but at worst by over 10⁵ (in Ge). By the later, fuller set of those repeats, about one in nine distances between the minima, and one in seven Huang–Rhys factors, moved by 10% or more. Searching 26 crossings in all coordinates changed their barriers by about 20% of their mean, and lowered 5 by over 0.1 eV. In a small cell, VASP's HSE06 repeated 172 sums of the two relaxation energies to 0.3% of their mean in the wider gaps, and to 0.5% in the narrower. In one more it ended in another electronic state, and was 55% higher. A barrier that rests on an extended curve is rough. Searching 47 defects again, with three times the random moves, found a state that was over 0.1 eV lower at 5 of their 154 stable charges (3%), all in oxides.", "definitions": "Q is the mass-weighted distance along the straight line from the higher charge's minimum (x = 0) to the lower's (x = 1). A charge's relaxation energy is its energy at the other's structure above its own minimum. Its phonon energy is from the cell's curvature along Q about that minimum, and its Huang–Rhys factor counts the phonons in its relaxation. A barrier on the curves is the least classical energy at which the two states meet, with the carrier at its band's edge. Tunnelling or a crossing off the line can make a real activation energy far lower, and a repulsive centre's field adds to it. Marcus's is (released − λ)²/4λ, for the mean relaxation energy λ, where the two are within twofold. A capture is inverted if it releases more than the final charge's relaxation energy. Light's energies are vertical ones, between the level and that band's edge. They're given where they lie in the gap and both charges keep the carrier on the defect, and don't show that it glows. A width is at half height, for a Gaussian. It takes one vibration along the line for all those in the cell, and so is narrower than they would give wherever soft and stiff ones both take part. A cross-section is for direct capture by many phonons alone, into one final structure, and is the coefficient over √(3kT/m), with the density-of-states mass. It leaves out capture through excited or hydrogen-like states, other vibrations, Auger capture and light, so a real one can be far larger. The carrier is taken to be in its band, though many oxides trap holes by themselves. A host's atom between the sites, with an empty site beside it, has sometimes just swung aside by about 1 Å, with its bonds whole. A small v is a vacancy.", "notes_with_values_in_HSE06_unless_they_name_another_method": ["In this host HSE06 traps a hole with no defect, about 0.12 eV from its band's edge. So a defect binds one only by as much as its level is deeper than that.", "Some of these results are doubtful; see the notes after them."], "band_gap_eV": {"HSE06": 2.6, "DD-r²SCAN": 3.52, "HISS": 3.55, "r²SCAN": 1.67}, "level_above_valence_band_eV": {"HSE06": 0.44, "DD-r²SCAN": 0.98, "HISS": 0.94, "r²SCAN": 0.37}, "distance_between_the_minima_u½Å": {"HSE06": 2.87, "DD-r²SCAN": 3.06, "HISS": 3.22, "r²SCAN": 3.06}, "longest_move_of_an_atom_Å": {"HSE06": 0.18, "DD-r²SCAN": 0.19, "HISS": 0.21, "r²SCAN": 0.12}, "part_of_each_relaxation_energy_from_ions_beyond_the_cell_eV": 0.22, "states": [{"charge": 1, "net_spin_μB": 1, "structure_in_HSE06": "One Na lies on a 6-fold site of In, with 6 O at 2.22 to 2.39 Å. Of the host's other atoms, these have drawn together: O–O from 2.96 to 1.47 Å. Of the host's other atoms, these have drawn apart: In–O from 2.23 to 3.15 Å and O–In from 2.23 to 3.16 Å.", "relaxation_is_a_rough_one_from_an_extended_curve_in": "HSE06 and r²SCAN", "relaxation_energy_eV": {"HSE06": 0.86, "DD-r²SCAN": 0.73, "HISS": 0.82, "r²SCAN": 0.88}, "phonon_energy_meV": {"HSE06": 25, "DD-r²SCAN": 26, "HISS": 27, "r²SCAN": 28}, "Huang_Rhys_factor": {"HSE06": 28.0, "DD-r²SCAN": 22.0, "HISS": 25.0, "r²SCAN": 27.0}}, {"charge": 0, "net_spin_μB": 0, "structure_in_HSE06": "One Na lies on a 6-fold site of In, with 6 O at 2.23 to 2.32 Å. Of the host's other atoms, these have drawn together: O–O from 2.96 to 1.47 Å. Of the host's other atoms, these have drawn apart: In–O from 2.23 to 3.15 Å and O–In from 2.23 to 3.15 Å.", "relaxation_energy_eV": {"HSE06": 1.16, "DD-r²SCAN": 1.28, "HISS": 1.39, "r²SCAN": 1.22}, "phonon_energy_meV": {"HSE06": 34, "DD-r²SCAN": 34, "HISS": 34, "r²SCAN": 29}, "Huang_Rhys_factor": {"HSE06": 31.0, "DD-r²SCAN": 34.0, "HISS": 37.0, "r²SCAN": 37.0}}], "electron_capture": {"reaction": "Na_In(+1) + e⁻ → Na_In(0)", "centre": "attractive", "energy_released_eV": {"HSE06": 2.17, "DD-r²SCAN": 2.54, "HISS": 2.6, "r²SCAN": 1.29}, "barrier_on_the_curves_eV": {"r²SCAN": 0.0}, "Marcus's_barrier_eV": {"HSE06": 0.33, "DD-r²SCAN": 0.58, "HISS": 0.51, "r²SCAN": 0.01}, "emitted_light_eV": {"HSE06": 1.01, "DD-r²SCAN": 1.26, "HISS": 1.21, "r²SCAN": 0.08}, "its_width_at_0_K_eV": {"HSE06": 0.5, "DD-r²SCAN": 0.51, "HISS": 0.52}, "absorbed_light_that_frees_the_carrier_eV": {"DD-r²SCAN": 3.27, "HISS": 3.42}, "doubts_on_the_cross_section": "An attractive centre often captures much faster through its hydrogen-like states.", "direct_multiphonon_cross_section_at_300_K_cm²": {"HSE06": 4.9e-17, "DD-r²SCAN": 4.1e-18, "HISS": 8.7e-18}, "its_range_among_the_hybrids_in_decades": 1.1, "in_HSE06": {"coupling_eV_per_u½Å": 0.037, "coupling_taken_at": "Na_In(+1)", "Sommerfeld_factor_at_300_K": 7.3, "coefficient_at_300_K_cm³_per_s": 1.2e-09, "cross_section_cm²": {"150 K": 9.9e-18, "450 K": 1.4e-16}, "its_activation_energy_near_300_K_eV": 0.07}}, "hole_capture": {"reaction": "Na_In(0) + h⁺ → Na_In(+1)", "centre": "neutral", "energy_released_eV": {"HSE06": 0.44, "DD-r²SCAN": 0.98, "HISS": 0.94, "r²SCAN": 0.37}, "barrier_rests_on_an_extended_curve_in": "HSE06, DD-r²SCAN, HISS and r²SCAN", "barrier_on_the_curves_eV": {"HSE06": 0.06, "DD-r²SCAN": 0.0, "HISS": 0.01, "r²SCAN": 0.08}, "Marcus's_barrier_eV": {"HSE06": 0.08, "DD-r²SCAN": 0.0, "HISS": 0.01, "r²SCAN": 0.11}, "emitted_light_eV": {"DD-r²SCAN": 0.25, "HISS": 0.13}, "absorbed_light_that_frees_the_carrier_eV": {"HSE06": 1.59, "DD-r²SCAN": 2.26, "HISS": 2.33, "r²SCAN": 1.59}, "doubts_on_the_cross_section": "A value over 8.5e-15 cm² passes what s-wave scattering allows at 300 K, so it only shows that the capture is very fast.", "direct_multiphonon_cross_section_at_300_K_cm²": {"HSE06": 1.1e-15, "DD-r²SCAN": 1.3e-14, "HISS": 7.2e-15, "r²SCAN": 5.2e-16}, "its_range_among_the_hybrids_in_decades": 1.1, "in_HSE06": {"coupling_eV_per_u½Å": 0.014, "coupling_taken_at": "Na_In(+1)", "Sommerfeld_factor_at_300_K": 1.0, "coefficient_at_300_K_cm³_per_s": 5.8e-09, "cross_section_cm²": {"150 K": 7.9e-16, "450 K": 1.3e-15}, "its_activation_energy_near_300_K_eV": 0.01}}, "agreement_between_methods": {"the_level_lies": {"in the gap's lower half": "HSE06, DD-r²SCAN, HISS and r²SCAN"}, "the_lower_barrier_on_the_curves_is": {"the hole's": "HSE06, DD-r²SCAN and HISS", "the electron's": "r²SCAN"}, "the_electron's_capture_is": {"inverted": "HSE06, DD-r²SCAN, HISS and r²SCAN"}, "the_hole's_capture_is": {"not inverted": "HSE06 and r²SCAN", "inverted": "DD-r²SCAN and HISS"}, "range_of_λ_among_the_hybrids_as_percent_of_its_mean": 9}, "atoms_in_HSE06": {"orbital_that_takes_the_carrier": "By Löwdin's projections at x = 0.5 and one k-point, which can make like atoms differ, it has 60% on O6 (mostly p) and 7% on O8 (mostly p), and 4% on the half of the atoms that is furthest from the defect.", "bonds_and_near_distances_that_change_most_Å_from_+1_to_0": ["In1–O6 2.449 → 2.144", "In2–O6 2.202 → 2.103", "In3–O6 2.159 → 2.075", "In4–O7 2.192 → 2.121", "O6–Na1 2.395 → 2.324", "In3–O9 2.163 → 2.233"], "columns": "atom | place at x = 0, in Å from the defect's middle | move to x = 1, in Å | moments at x = 0 and 1, in μB | Bader charges likewise", "nearest_atoms": ["Na1 | 0.00 0.00 0.00 | -0.01 0.05 0.07 | 0.01 0.00 | 0.86 0.86", "O1 | 2.09 -0.42 0.63 | 0.01 -0.02 -0.01 | 0.00 0.00 | -0.74 -0.74", "O2 | 2.10 0.56 -0.47 | 0.01 -0.02 -0.01 | 0.00 0.00 | -0.74 -0.74", "O3 | -1.02 1.58 -1.20 | 0.00 0.00 -0.03 | 0.01 0.00 | -1.31 -1.32", "O4 | -1.02 -1.45 1.37 | -0.01 -0.03 0.00 | 0.02 0.00 | -1.31 -1.32", "O5 | -0.71 -1.39 -1.63 | 0.01 0.01 0.01 | 0.00 0.00 | -1.31 -1.32", "O6 | -0.58 1.39 1.86 | -0.12 0.09 -0.10 | 0.78 0.00 | -0.82 -1.32", "In1 | -2.04 2.61 0.31 | 0.07 -0.04 0.10 | 0.01 0.00 | 1.96 1.97", "In2 | -2.06 -0.04 2.63 | 0.07 0.09 -0.03 | 0.01 0.00 | 1.98 1.97", "O7 | -3.27 1.04 1.17 | -0.10 -0.02 0.01 | 0.04 0.00 | -1.29 -1.31", "In3 | 0.60 3.01 2.67 | -0.08 -0.08 -0.05 | 0.01 0.00 | 1.98 1.97", "O8 | -0.65 4.05 1.18 | 0.01 0.14 0.01 | 0.05 0.00 | -1.28 -1.31", "In4 | -4.88 0.06 0.06 | -0.01 0.00 0.01 | 0.00 0.00 | 1.97 1.97", "O9 | 1.77 4.18 4.07 | -0.03 -0.03 -0.03 | 0.00 0.00 | -1.31 -1.31"]}, "curves_in_HSE06": {"columns": "x | Q in u½Å | the cell's energy in eV above its own minimum, of Na_In(+1) | of Na_In(0). Brackets mark a point that the curve leaves out, as one charge's electrons are changing their state there or before it, and a dash one that wasn't obtained.", "points": ["-2.00 | -5.75 | 2.596 | (6.146)", "-1.47 | -4.21 | 1.398 | 4.534", "-0.96 | -2.77 | 0.601 | 3.113", "-0.48 | -1.39 | 0.150 | 1.907", "0.00 | 0.00 | 0.000 | 0.933", "0.25 | 0.72 | 0.039 | 0.546", "0.50 | 1.43 | 0.145 | 0.254", "0.75 | 2.15 | (0.257) | 0.066", "1.00 | 2.87 | (0.278) | 0.000", "1.37 | 3.92 | (0.472) | 0.164", "1.69 | 4.86 | (0.957) | 0.632", "2.00 | 5.74 | (1.775) | 1.439", "2.29 | 6.58 | (2.992) | 2.650"]}, "host_crystal": {"primitive_cell_Å": ["5.0785 5.0785 5.0785", "5.0785 -5.0785 -5.0785", "-5.0785 5.0785 -5.0785"], "supercell_matrix": [[-1, 1, 0], [-1, -1, -2], [-1, -2, -1]], "nearest_image_Å": 14.4, "means_over_directions_in_r²SCAN": {"optical_permittivity": 4.31, "static_permittivity": 10.5, "mean_longitudinal_optical_phonon_meV": 70}, "masses_of_one_band_and_valley_in_HSE06": {"electron": {"density_of_states": 0.22, "harmonic_mean": 0.22}, "hole": {"density_of_states": 5.0, "harmonic_mean": 4.4}}}, "notes_on_the_results": {"notes_with_values_in_HSE06_unless_they_name_another_method": ["The search for starts, in HSE06 or r²SCAN, met a state well under its own lowest Na_In(+1), at this charge or another, in which the host had rearranged further or another defect had formed. That state wasn't taken as a start.", "In HSE06, DD-r²SCAN and HISS the carrier changes its orbital on the defect between the minima. The curves keep to one orbital, so barriers beyond that change are less sure.", "With no defect, this host traps two holes in HSE06 as an O–O bond, and this level is little deeper than that, if at all. "]}, "run_times": ["HSE06 relaxation and search for lower electronic states in our DFT code, 3 runs (160 atoms): 22 to 48 s each on one H100.", "HSE06 in our DFT code: both charges' relaxations, the points of both curves, and the searches for lower electronic states (160 atoms): 263 s on one H100.", "HSE06 relaxation of the perfect supercell, and band edges in the primitive cell, in our DFT code (160 atoms): 18 s on one H200.", "HSE06 electron–phonon couplings with the band edges in our DFT code (160 atoms): 261 s on one H100.", "DD-r²SCAN in our DFT code: both charges' relaxations, the points of both curves, and the searches for lower electronic states (160 atoms): 363 s on one H100.", "DD-r²SCAN relaxation of the perfect supercell, and band edges in the primitive cell, in our DFT code (160 atoms): 17 s on one H100.", "HISS in our DFT code: both charges' relaxations, the points of both curves, and the searches for lower electronic states (160 atoms): 376 s on one H100.", "HISS relaxation of the perfect supercell, and band edges in the primitive cell, in our DFT code (160 atoms): 38 s on one H200.", "r²SCAN in our DFT code: both charges' relaxations, the points of both curves, and the searches for lower electronic states (160 atoms): 1,137 s on 32 vCPUs (AMD EPYC 9755).", "r²SCAN relaxation of the perfect supercell, and band edges in the primitive cell, in our DFT code (160 atoms): 28 s on 32 vCPUs (AMD EPYC)."]}